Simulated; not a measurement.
{"film": "amorphous InGaZnO₄ of low density (5.53 g/cm³)", "defect": "two added H, from a split H₂", "method": "Plane-wave PAW DFT in VASP 6.6.1, with the potentials In_d, Ga_d_GW, Zn, O and H, at 450 eV, in a periodic amorphous cell of about 72 metal atoms, made self-consistent at the one k-point (¼, ¼, ¼). Each run begins with a rough one in PBEsol, which in a charged cell gives a BRMIX warning, as it starts from neutral atoms. Every run is a single point at a structure that r²SCAN relaxed in our DFT code, in a cell that a learned potential had quenched. A defect's structure is a minimum from a search about one site. It needn't be the lowest there, nor its charge the stable one. The cell has one defect for about 100 O, and a uniform background cancels any charge. Its O are matched to the perfect film's by the least movement, which also names any vacant site, and a distance from the defect is from the nearest of that site and its H. r²SCAN and LAK are meta-GGAs, and HSE06 is a screened hybrid. A shift is a core electron's binding energy, as XPS sees it, less its element's mean in the perfect cell. An initial-state shift has no hole, and is that of the depth of r²SCAN's 1s level, for the metals too. A shift with the hole comes from the cost in total energy of taking an electron from one atom's O 1s, In 3d, Ga 2p or Zn 2p shell and out of the cell, while the valence electrons relax, without spin, and the atoms and the other core electrons are held. That cost less the 1s level's depth is set against its mean over eight O, or two atoms of that metal, drawn at random from the perfect cell, and the difference is added to the initial-state shift. A defect's cell is aligned with the perfect one on the levels of the half of the atoms that lie furthest from the defect. The atoms described are any hydroxyl's O, the nearest metal to any H on metal and, where electrons are trapped, the nearby metal or pair of metals whose spheres gain most s electrons in r²SCAN. Beside an H, those must also match the metals that hold the electrons in our DFT code. If that leaves no O or no metal, the most changed one is added, which is that within 4 Å whose 1s level the defect moves most, up or down. In, Ga and Zn count as bonded to O within 2.65, 2.35 and 2.5 Å, and to H within 2.45, 2.2 and 2.25, and H to O within 1.3.", "film's_making": "The film is modelled by 8 cubic, periodic and stoichiometric cells of 168 atoms, with no surface and no hydrogen of their own. A learned potential cooled each from a melt, at 10 K/ps from 1,900 to 700 K, in a swollen box that it then released, which left it less dense, with wider voids. r²SCAN relaxed the cells to zero pressure, though a cube keeps a shear stress of about 1 GPa, and aged them: it put a vacancy (neutral, and +2) or a proton at each O, or a hydride beside each metal atom, relaxed, undid that and relaxed again, and kept any form that was over 0.04 eV lower with no O–O or metal–metal bond. A wider search can still find lower ones. A sputtered or ALD film isn't made so, and its structure may differ.", "known_errors": "An initial-state shift can have the wrong sign beside a defect: in our first 450 or so defects, r²SCAN's hole added 0.4 to 1.0 eV at a hydroxyl, and took 0.3 to 1.0 eV from a metal with trapped electrons, 0.2 ± 0.1 from a hydride's metal and 0.1 ± 0.2 from an O beside a vacancy. Beside a charged defect that was alone, with no free carriers, the shifts would be roughly 0.2 eV higher for each positive charge and lower for each negative one, which can be 100% of them, and that isn't added. The few drawn atoms leave the zero of the shifts with a hole unsure by about 0.04 eV, or 8% of a shift of 0.5 eV. In five defects' cells, a cutoff of 600 eV or four k-points moved r²SCAN's shifts by at most 0.01 eV, or 2% of their mean size. Between gases, such shifts were within about 5% of those of PySCF with all electrons, though each metal had only two or three gases. No larger cell was tried, and no second code has repeated a film.", "lab_check": "Against hydroxyls' measured O 1s shifts in eight crystalline hydroxides and oxyhydroxides, r²SCAN's were 14% (0.16 eV) off on average, mostly too small, which passes our bar of 25%. LAK's and HSE06's were 12% off. In amorphous InGaZnO₄, ZnGa₂O₄ and ZnAl₂O₄, seven separations of O 1s from a metal's line, less the same in that metal's own oxide, were 92% (0.23 eV) off in r²SCAN, which misses that bar, though the sources themselves scatter by 0.1 to 0.3 eV. The shifts of metal–metal bonds in GaSe and InSe had the right sign and were 33% too small, but are too few for a test. No shift at a vacancy or a hydride was checked.", "series": "XPS shifts: split H₂ molecules in amorphous InGaZnO₄ of low density (5.53 g/cm³)", "cell": {"name": "cell 2, site 116", "atoms_with_no_defect": "In24 Ga24 Zn24 O96", "side_Å": 12.94, "film's_density_g/cm³": 5.53}, "charge": "0", "hydrogen_is": "one H on metal and a hydroxyl", "atoms_within_4_Å_of_the_defect_or_described_below,_by_their_numbers_in_this_cell,_xyz_in_Å": "H 168: 0.00 0.00 0.00; H 169: -0.38 -1.07 1.43; O 148: -0.50 0.62 -0.56; Zn 64: 0.65 -2.25 1.18; Ga 44: -2.40 0.24 -0.05; Zn 48: 0.40 0.55 -2.37; Ga 25: -0.27 2.51 0.55; O 103: 1.53 1.97 0.90; Zn 49: -2.01 0.58 2.87; O 144: 2.44 0.19 -1.22; O 116: 2.37 -1.44 1.64; O 164: -3.14 -0.55 1.50; Zn 54: -0.54 -2.53 3.91; O 98: -1.61 -0.88 4.05; O 146: -1.90 1.80 1.25; O 82: 0.11 -3.71 0.08; O 88: 0.59 -3.70 2.80; O 87: -2.65 -1.31 -1.12; O 84: -0.18 -1.27 -2.97; In 19: 3.18 0.45 0.90; Ga 35: -3.42 -2.22 2.21; O 130: -2.24 -3.47 2.89; Ga 27: 2.45 -1.00 3.49; O 85: -0.02 1.50 3.94; O 80: 1.11 -1.23 4.72; In 3: -1.04 -4.65 1.57; O 101: -3.18 1.47 -1.20; O 120: -0.83 3.58 -0.89; Ga 47: -0.40 0.07 5.05; Zn 69: 1.40 2.20 2.82; O 72: 1.46 2.16 -2.97; Zn 68: 2.98 2.04 -1.71", "atoms": [{"line": "O 1s of atom 148", "is": "a hydroxyl's O", "neighbours_(and_how_many_O_each_metal_has)": "Ga at 2.01 Å (5 O), Zn at 2.02 Å (5 O), Ga at 2.21 Å (5 O); H at 0.976 Å", "from_the_defect_Å": 0.98, "in_the_perfect_film": "Ga at 1.87 Å (5 O), Zn at 1.92 Å (5 O), Ga at 1.93 Å (5 O)", "moved_from_there_Å": 0.12, "initial-state_shift_in_r²SCAN_eV": 0.84, "of_which_the_change_from_the_perfect_film_eV": 1.61, "shift_with_the_hole_eV": {"r²SCAN": 1.4, "LAK": 1.49, "HSE06": 1.4}}, {"line": "Zn 2p of atom 64", "is": "the nearest metal to an H on metal", "neighbours": "O at 1.91, 1.96 and 2.17 Å; H at 1.59 Å; nearest metal In at 2.96 Å", "from_the_defect_Å": 1.59, "in_the_perfect_film": "O at 1.82, 1.82 and 2.06 Å; nearest metal In at 3.04 Å", "moved_from_there_Å": 0.61, "initial-state_shift_in_r²SCAN_eV": 0.07, "of_which_the_change_from_the_perfect_film_eV": -0.97, "shift_with_the_hole_eV": {"r²SCAN": -0.3, "LAK": -0.36, "HSE06": -0.36}}], "other_atoms_within_4_Å": {"columns": "the atom (and its neighbours), its distance from the defect in Å, its initial-state shift in r²SCAN, and the change in that from the perfect film, in eV", "rows": ["Ga 44 (5 O) 2.42 -0.10 0.55", "Zn 48 (5 O) 2.46 0.08 0.39", "Ga 25 (5 O) 2.59 0.14 0.33", "O 103 (InGaZn) 2.65 -0.23 0.02", "Zn 49 (5 O) 2.73 -0.70 0.03", "O 144 (InGaZn2) 2.74 0.11 0.06", "O 116 (In2GaZn) 2.79 0.02 -0.49", "O 164 (Ga2Zn) 2.80 -0.25 0.24", "Zn 54 (5 O) 2.88 -0.70 -0.16", "O 98 (GaZn2) 2.90 -0.84 -0.03", "O 146 (InGa2Zn) 2.90 -0.06 0.38", "O 82 (InZn2) 3.01 -0.61 -0.66", "O 88 (InGaZn2) 3.12 -0.18 -0.38", "O 87 (In2Ga) 3.16 -0.22 0.17", "O 84 (InGaZn) 3.23 0.01 0.09", "In 19 (6 O) 3.33 0.23 0.04", "Ga 35 (4 O) 3.35 0.05 0.08", "O 130 (InGaZn2) 3.37 0.11 -0.08", "Ga 27 (4 O) 3.51 -0.15 -0.10", "O 85 (InGaZn2) 3.60 -0.65 -0.07", "O 80 (InGa2Zn) 3.61 0.11 -0.07", "In 3 (5 O) 3.65 -0.16 -0.21", "O 101 (Ga2Zn) 3.70 -0.24 0.16", "O 120 (GaZn2) 3.78 0.01 0.11", "Ga 47 (5 O) 3.79 -0.21 -0.04", "Zn 69 (5 O) 3.84 -0.45 0.01", "O 72 (In2Zn2) 3.96 -0.07 0.12", "Zn 68 (4 O) 3.99 0.07 0.05"]}, "initial-state_shifts_in_r²SCAN_of_the_cell's_95_O_other_than_a_hydroxyl's": {"mean_change_from_the_perfect_film_of_the_16_within_4_Å_eV": -0.03, "greatest_eV": {"here": 0.81, "at_the_same_sites_in_the_perfect_film": 0.8}, "number_over_+0.8_eV": {"here": 1, "at_the_same_sites_in_the_perfect_film": 1}}, "mean_seconds_for_one_hole_on_16_vCPUs,_with_the_last_two_starting_from_r²SCAN's_orbitals": {"the start in PBEsol": 280, "r²SCAN": 422, "LAK": 503, "HSE06": 2643}, "run_times": ["r²SCAN ground state, with core levels and field gradients, in VASP, 2 runs (168 to 170 atoms): 630 to 1,280 s each on 16 vCPUs (Intel Xeon).", "single points with a core hole in r²SCAN, then LAK, then HSE06, in VASP, 2 runs (170 atoms): 3,113 to 4,584 s each on 16 vCPUs (AMD EPYC, Intel Xeon).", "LAK ground state, with core levels and field gradients, in VASP (170 atoms): 1,030 s on 16 vCPUs (Intel Xeon).", "HSE06 ground state, with core levels and field gradients, in VASP (170 atoms): 3,702 s on 16 vCPUs (AMD EPYC)."]}